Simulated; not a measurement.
{"formula": "Hg(NO3)(OH)", "space_group": "P2_1/c", "property": "orbital make-up of the electronic states", "method": {"name": "r²SCAN+rVV10, with Löwdin's projections of the states", "program": "our DFT code", "known_error": "In our tests on 61 crystals, our DFT code and VASP agreed within 0.05 eV on a centre and 1 point on a share nine times in ten, but another choice of orbitals often changes a share by 10 to 60% of itself, and typically moves a centre by 0.1 eV, or by 0.3 for an early metal's d and 0.7 for a metal's p."}, "notes": ["Our DFT code projects the states on free atoms' orbitals, made orthogonal by Löwdin's method, and our own script averages over energy, so counts and shares are approximate.", "A shell's centre is the mean energy of the middle 80% of its filled states, over all its element's atoms, and its marks are the means around their 10% and 90% points. Its count includes its share of the bonds, so a formally empty shell has one too.", "What a shell has below the lowest energy that is counted, as in the 2s bands of N, O and F, is left out, so its count can be short.", "Energies are from the valence-band top, and states are counted down to −12 eV, or −17 for Hg 5d. A shell may have gaps between its marks, so its centre is a mean and needn't be a level. Weight in a distant band can pull a mark far out, and the centre too.", "The shares of the highest filled and the lowest empty state are means over any states that are degenerate with them. Those within 0.3 eV can differ, since a flatter band nearby can outweigh that state.", "These states are calculated without spin–orbit coupling, which would split Hg 5d.", "The remaining notes are on the crystal's structure and ground state.", "The gap in r²SCAN+rVV10 is typically 20 to 30% too narrow, by our tests."], "caution": "Some of these results are doubtful; see the notes after them.", "structure": {"cell": {"a": 6.517, "b": 7.163, "c": 7.621, "beta": 114.42}, "sites": [["Hg", "4e", 0.004, 0.1311, 0.2725], ["N", "4e", 0.4135, 0.159, 0.0811], ["H", "4e", 0.2754, 0.6358, 0.9502], ["O", "4e", 0.1095, 0.6305, 0.9024], ["O", "4e", 0.213, 0.1049, 0.0384], ["O", "4e", 0.4266, 0.5722, 0.2977], ["O", "4e", 0.4434, 0.2005, 0.4961]], "relaxed_in": "r²SCAN+rVV10", "starting_structure": "a calculated one from the Materials Project"}, "values": {"filled_shells": {"Hg 5d": {"electrons_per_atom": 9.8, "centre_eV": -4.8, "lower_mark_eV": -6.5, "upper_mark_eV": -2.7}, "N 2p": {"electrons_per_atom": 1.8, "centre_eV": -7.75, "lower_mark_eV": -8.4, "upper_mark_eV": -6.9}, "H 1s": {"electrons_per_atom": 0.3, "centre_eV": -6.59, "lower_mark_eV": -9.0, "upper_mark_eV": -3.4}, "O 2p": {"electrons_per_atom": 4.7, "centre_eV": -3.34, "lower_mark_eV": -8.0, "upper_mark_eV": -0.5}}, "shares_within_0.3_eV_of_the_valence_band_top_percent": {"O 2p": 94, "Hg 5d": 5, "the rest": 1}, "shares_within_0.3_eV_of_the_conduction_band_bottom_percent": {"O 2p": 16, "Hg 5d": 5, "H 1s": 4, "N 2p": 1, "the rest": 73}, "shares_of_the_highest_filled_state_percent": {"O 2p": 92, "Hg 5d": 7, "the rest": 1}, "shares_of_the_lowest_empty_state_percent": {"O 2p": 13, "Hg 5d": 6, "H 1s": 4, "the rest": 76}}, "ground_state": {"method": "r²SCAN+rVV10", "program": "our DFT code", "energy_above_hull_meV_per_atom": 0, "magnetic_order": "none"}, "notes_on_the_results": {"notes": ["The rest of the states lies in shells that aren't named, such as most elements' outer s, or in no orbital, as between the atoms. At the conduction-band bottom it is so large that the named shells are a poor description. Most metals' empty p shells aren't projected on, so their neighbours' counts and shares take in part of that weight."]}, "run_times": {"this_property": ["Our DFT code, r²SCAN+rVV10 single point with density of states (28 atoms, 80 k-points, 640-point k-mesh for the density of states): 52 s on 16 vCPUs (AMD EPYC)."]}}